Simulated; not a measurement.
{"fragment": "Al(C2H5)Br", "formula": "AlC2H5Br", "face": "Al₃Ti(110)", "about": "Part of a network of reactions for the thermal atomic layer deposition of Al3Ti on itself. The slab was cut from the crystal at rev-vdW-DF2's lattice (a = 3.833, c = 8.610 Å), and is 8.1 Å thick, with its lowest 57% of atoms held and Al outermost. In rev-vdW-DF2 it had the lowest surface energy of 23 endings of 9 low-index faces that aren't polar, each in its smallest cell, at chemical potentials midway between those of the film's equilibria with its two neighbouring solids. In rev-vdW-DF2's tests of this slab with Cl, CO and an adatom, a finer k-mesh than the energies' moved an energy of adsorption by up to 0.03 eV (1.9%), a wider cell (where the site was the same) by 0.007 eV (0.5%), and more held layers by 0.07 eV (4.5%), where the percentages are of those energies' mean size.", "method": "Plane-wave PAW DFT. rev-vdW-DF2 made the structures and vibrations, from starts that learned potentials proposed, and r²SCAN+rVV10, optB88-vdW and RPBE are single points on those structures. optB88-vdW is close kin to rev-vdW-DF2, so their agreement shows little, and RPBE has no dispersion, so it binds large fragments too weakly. A star marks what is adsorbed. Each fragment is alone in its cell on a clean face, where a film that grows is crowded and rough. Energies are electronic, with no zero-point energy unless they say so. The slab is Al66Ti18, with its lowest 48 atoms held, in a cell of 1.40 nm² by 25 Å, with a dipole correction. Its k-mesh is 2×2 shifted for structures and 3×3 shifted for energies, which are extrapolated from a Gaussian smearing of 0.2 eV. Each energy had a search for lower electronic states. rev-vdW-DF2's also tested for a magnet, and the other methods have spin only where it found one. Free molecules and solids were relaxed in rev-vdW-DF2 too, in cells and meshes of their own, and each method has one cutoff for them and the slab. Atoms count as bonded within 1.22 times the sum of their covalent radii plus 0.1 Å, and hollows of different stacking aren't told apart. Wavenumbers are with the slab held still, so by the reduced mass the stretch of a bond to one of its atoms is too low, by up to about half where that atom is much the lighter.", "search": "The learned potential PET-MAD relaxed 112 starts, which were made by docking it at random sites. It then tried 64 changes to the lowest. Another learned potential relaxed 144 more starts. DFT relaxed 5 of the proposed structures.", "known_errors": ["Against 9 binding energies of H, O and small molecules on Ru, Rh and Ir, derived from measurements, the mean absolute error was 0.33 eV (29% of the mean size) in rev-vdW-DF2, 0.49 (43%) in r²SCAN+rVV10, 0.33 (29%) in optB88-vdW and 0.29 (25%) in RPBE. In rev-vdW-DF2, all of them were too strong. RPBE's error is mostly that of NH₃ and two alkanes, which it binds too weakly or not at all. In rev-vdW-DF2, 7 differences between them of over 0.2 eV (0.61 on average) were 25% off, and 100% had the right sign. So rev-vdW-DF2 missed our pass mark (0.2 eV and 25%, with differences under 50% off and 85% right in sign). Trends between faces are barely tested. No measured case had a halogen, a precursor or a large ligand, or was on Mo or a compound.", "In all 26 whole reactions that were checked against tabulated enthalpies (of metal halides, carbonyls and RuO₄), all four methods put the way from the gaseous precursor to the film too far uphill, by a mean 1.6 to 1.9 eV a molecule (47% to 57% of the mean size). Their spread doesn't show this error, and how it's shared among the steps is unknown.", "A random 75 early fragments were searched again, about three times as hard and from another seed. In rev-vdW-DF2 that found a state over 0.1 eV lower (3% of a mean formation energy) in 6 of them, by at most 0.8 eV. The larger ones among them had had about 50 to 65 starts on PET-MAD, where later ones have 112."], "first_starts_that_became_something_else_on_PET-MAD": {"Al(C2H5)* + Br*": 18, "AlBr* + C2H5*": 1}, "formation_energy_eV": {"reaction": "Al(solid) + HBr(g) + 2 CH4(g) → Al(C2H5)Br* + 2 H2(g)", "rev-vdW-DF2": -1.0, "r²SCAN+rVV10": -0.96, "optB88-vdW": -1.16, "RPBE": -0.16, "range": "1.00 eV, 122% of their mean size (0.20 eV without RPBE)", "signs": "agree"}, "in_rev-vdW-DF2": {"bonded": "Al to 4 Al and 1 Ti; Br to 1 Al", "bonds_to_the_slab_Å": {"Al1–Ti(s)": [2.67], "Al1–Al(s)": [2.87, 2.95, 2.98, 3.01], "Br2–Al(s)": [2.55]}, "own_bonds_Å": {"Al1–Br2": 2.59, "Al1–C3": 1.99, "C3–H4": 1.1, "C3–H5": 1.11, "C3–C6": 1.54, "C6–H7": 1.1, "C6–H8": 1.1, "C6–H9": 1.1}, "bader_charge_e": -0.54, "bader_charges_e": {"Al1": 0.99, "Br2": -0.81, "C3": -0.66, "H4": -0.01, "H5": -0.03, "C6": 0.03, "H7": -0.03, "H8": -0.01, "H9": -0.01}, "work_function_eV": {"clean": 4.3, "with_it": 4.39}, "d_band_centre_of_the_bonded_atoms_when_clean_eV": 1.23, "largest_move_of_a_slab_atom_Å": 0.11, "structure_Å": "Al1 0.00 0.00 1.41; Br2 1.56 -1.69 2.60; C3 -0.98 0.63 3.02; H4 -0.23 0.77 3.82; H5 -1.41 1.63 2.83; C6 -2.09 -0.33 3.48; H7 -2.88 -0.43 2.72; H8 -1.70 -1.34 3.68; H9 -2.58 0.02 4.41; Ti(s) 0.16 0.03 -1.26; Al(s) -1.22 -2.14 -0.05; Al(s) 1.54 2.18 0.00; Al(s) 1.59 -2.15 0.09; Al(s) -1.23 2.23 -0.07"}, "run_times": ["a search for a fragment's poses with the learned potential PET-MAD (93 atoms): 470 s on 16 vCPUs (AMD EPYC).", "relaxations with a learned potential, and not DFT (93 atoms): 22 s on one shared H100.", "rev-vdW-DF2 relaxation of a slab, 6 runs (84 to 93 atoms): 22 to 383 s each on 16 vCPUs (AMD EPYC, Intel Xeon).", "rev-vdW-DF2 single point on a slab, with a search for lower electronic states, 3 runs (84 to 93 atoms): 16 to 271 s each on 16 vCPUs (AMD EPYC, Intel Xeon).", "r²SCAN+rVV10 single point on a slab, with a search for lower electronic states, 2 runs (84 to 93 atoms): 87 to 155 s each on 16 vCPUs (AMD EPYC, Intel Xeon).", "optB88-vdW single point on a slab, with a search for lower electronic states, 2 runs (84 to 93 atoms): 23 to 39 s each on 16 vCPUs (AMD EPYC).", "RPBE single point on a slab, with a search for lower electronic states, 2 runs (84 to 93 atoms): 21 to 80 s each on 16 vCPUs (AMD EPYC, Intel Xeon).", "rev-vdW-DF2 force constants of an adsorbate by finite differences in the DFT code, 2 runs (93 atoms): 281 to 384 s each on 16 vCPUs (AMD EPYC)."]}